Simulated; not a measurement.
{"formula": "Zr4SnC2Bi", "space_group": "P-6m2", "property": "optical response and colour of a metal", "method": {"name": "r²SCAN", "program": "dft", "known_error": "In our tests on 21 metals, its reflectance near 633 nm missed the measured one by 4 percentage points in the median, but by 19 to 28 in copper, TiN and AuAl₂, and in an earlier test by 38 in VN."}, "notes": ["The spectrum is that of independent particles, without local fields or spin–orbit coupling. The free electrons' damping isn't calculated, but taken as 0.1 eV. The transitions between bands are smeared by 0.1 eV, and their lifetimes, which would smooth peaks and dips, are left out.", "A reflectance is a flat surface's at normal incidence, and the colour is that of its mirror reflection in daylight. They and ε are means over polarisations. The film is free-standing and has that mean ε, and the sunlight is AM1.5G. The sphere is far smaller than the wavelength, and a value for a range is a mean over photon energy. The dip is the lowest clear local minimum from 390 to 750 nm, and its place is only rough.", "The lowest plasmon is taken as the first energy at which ε₁ rises through zero with an ε₂ under 2, or under 5 if that zero is sharp. The strongest peak of energy loss can lie far higher. Over 8 eV ε₁ often grazes zero, so the plasmon can be many eV wide, and another zero could have counted. Its energy hasn't been tested against measurement."], "values": {"unscreened_plasma_energy_of_free_electrons_eV": 5.09, "least_unscreened_plasma_energy_over_polarisations_eV": 2.47, "polarisation_of_plasmon_and_onset": "across c", "lowest_plasmon_eV": 16.92, "interband_onset_eV": null, "reflectance_percent": {"450 nm": 45, "550 nm": 50, "633 nm": 48, "650 nm": 49}, "permittivity_at_633_nm": {"ε1": 1.2, "ε2": 15}, "dip_in_reflectance": {"wavelength_nm": 600, "reflectance_percent": 47}, "interband_ε2": {"0.5 eV": 43, "0.75 eV": 39, "1 eV": 32, "1.25 eV": 21, "1.5 eV": 17, "2 eV": 14, "3 eV": 12, "5 eV": 11}, "colour_CIELAB": {"L*": 76, "a*": -4, "b*": 4, "C*": 6}, "sunlight_absorbed_by_an_opaque_piece_percent": 42, "daylight_through_a_10_nm_film_percent": 28, "width_of_hyperbolic_range_eV": 0.0, "absorption_of_a_small_sphere_in_water_um2_per_um3": {"400 to 700 nm": 16, "700 to 1350 nm": 6.3}, "mean_interband_ε2_from_800_to_2500_nm": 29}, "structure": {"cell": {"a": 3.422, "c": 14.567}, "sites": [["Zr", "2g", 0, 0, 0.3328], ["Zr", "2h", "1/3", "2/3", 0.1652], ["Sn", "1a", 0, 0, 0], ["C", "2i", "2/3", "1/3", 0.2496], ["Bi", "1d", "1/3", "2/3", 0.5]], "relaxed_in": "r²SCAN", "starting_structure": "a calculated one from the Open Quantum Materials Database"}, "ground_state": {"method": "r²SCAN", "program": "dft", "energy_above_hull_meV_per_atom": 22, "magnetic_order": "none"}, "notes_on_the_results": {"notes": ["The free electrons' plasma energy is 5.09 eV (6.0 across c and 2.5 along c). The plasmon is given for light polarised across c, where the crystal conducts best. That polarisation's ε₁ first rises through zero at 2.08 eV, but with an ε₂ of 16 that is too damped to count as a plasmon. The lowest zero that is sharp, or has little loss, is the plasmon at 16.92 eV.", "For light polarised across c, the ε₂ of the transitions between bands is already over 1 at 0.3 eV, the lowest energy that is looked at, so no onset is given. A clear window, in which it stays under 1 just above the plasmon, is looked for only where the plasmon lies under 5 eV.", "At 633 nm, by axis, ε is −1.5 + 15i across c and 6.5 + 13i along c. Depending on the polarisation, it reflects 51% across c and 42% along c, a contrast of 9 points.", "The absorption of a small sphere of it in water has no strong, clear peak between 0.5 and 5 eV, but rises to 48 μm² per μm³ by 5 eV. The sphere's plasmon needs ε₁ near −3.5 and a small ε₂.", "From 3.61 eV to 4.87 eV, ε₁ is negative for one polarisation and positive for another, and that is the widest of several such stretches. But to count as hyperbolic it has to be larger in size than ε₂ in both, and no such range is 0.05 eV wide. Within that stretch it comes nearest at 4.04 eV, where ε is −1.5 + 11i across c and 6.8 + 12i along c."]}, "run_times": {"this_property": ["r²SCAN single point with independent-particle optics (8 atoms, 507 k-points, 109 bands, k·p interpolation between the k-points): 72 s on 4 vCPUs (AMD EPYC)."]}}